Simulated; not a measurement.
{"series": "Al(CH3)BrCl*, on the clean faces of conductors", "what_changes": "the face", "about": "These values are gathered from the members' own records, and the series may have further members that aren't given here. A pair of members is compared in the methods that have both. The methods disagree on it if two put it in opposite orders, each by more than any stated margin, and it's otherwise too close to tell if one is within that margin. Signs are counted likewise. A percentage is null where the mean size is within the margin. Agreement between methods doesn't show that they're right.", "quantities": [{"quantity": "the energy of Al(CH3)BrCl(g) → Al(CH3)BrCl*, in eV", "methods_and_checks": ["Plane-wave PAW DFT. rev-vdW-DF2 made the structures and vibrations, from starts that learned potentials proposed, and r²SCAN+rVV10, optB88-vdW and RPBE are single points on those structures. optB88-vdW is close kin to rev-vdW-DF2, so their agreement shows little, and RPBE has no dispersion, so it binds large fragments too weakly. A star marks what is adsorbed. Each fragment is alone in its cell on a clean face, where a film that grows is crowded and rough. Energies are electronic, with no zero-point energy unless they say so. Against 9 binding energies of H, O and small molecules on Ru, Rh and Ir, derived from measurements, the mean absolute error was 0.33 eV (29% of the mean size) in rev-vdW-DF2, 0.49 (43%) in r²SCAN+rVV10, 0.33 (29%) in optB88-vdW and 0.29 (25%) in RPBE. In rev-vdW-DF2, all of them were too strong. RPBE's error is mostly that of NH₃ and two alkanes, which it binds too weakly or not at all. In rev-vdW-DF2, 7 differences between them of over 0.2 eV (0.61 on average) were 25% off, and 100% had the right sign. So rev-vdW-DF2 missed our pass mark (0.2 eV and 25%, with differences under 50% off and 85% right in sign). Trends between faces are barely tested. No measured case had a halogen, a precursor or a large ligand, or was on Mo or a compound. In all 26 whole reactions that were checked against tabulated enthalpies (of metal halides, carbonyls and RuO₄), all four methods put the way from the gaseous precursor to the film too far uphill, by a mean 1.6 to 1.9 eV a molecule (47% to 57% of the mean size). Their spread doesn't show this error, and how it's shared among the steps is unknown."], "members": [{"member": "Al₃Sc(111)", "note": "In DFT 2 of its 5 starts didn't stay whole, and the lowest of those became Al(CH3)Cl* + Br*, so this minimum may be a high and short-lived one, whose energy is no guide to how strongly the face binds it.", "rev-vdW-DF2": -1.86, "r²SCAN+rVV10": -1.92, "optB88-vdW": -1.89, "RPBE": -0.91}, {"member": "Al₃Ta(110)", "rev-vdW-DF2": -2.05, "r²SCAN+rVV10": -2.18, "optB88-vdW": -2.04, "RPBE": -1.17}, {"member": "Al₃Ti(110)", "rev-vdW-DF2": -1.82, "r²SCAN+rVV10": -1.92, "optB88-vdW": -1.8, "RPBE": -0.96}, {"member": "D0₂₃-ZrAl₃(110)", "rev-vdW-DF2": -1.99, "r²SCAN+rVV10": -2.09, "optB88-vdW": -1.97, "RPBE": -1.15}, {"member": "γ-TiAl(110)", "rev-vdW-DF2": -1.76, "r²SCAN+rVV10": -1.9, "optB88-vdW": -1.76, "RPBE": -0.97}], "agreement": {"margin": 0.05, "all methods but RPBE": {"on_each_member's_sign": {"agree": 5, "disagree": 0}, "on_each_pair's_order": {"agree": 7, "disagree": 0, "too_close_to_tell": 3}}, "all methods": {"on_each_member's_sign": {"agree": 5, "disagree": 0}, "on_each_pair's_order": {"agree": 6, "disagree": 1, "too_close_to_tell": 3}}, "r²SCAN+rVV10 against rev-vdW-DF2": {"on_each_member's_sign": {"agree": 5, "disagree": 0}, "on_each_pair's_order": {"agree": 7, "disagree": 0, "too_close_to_tell": 3}, "mean_difference": -0.106, "mean_absolute_difference_as_percent_of_the_mean_size": 5.6, "mean_absolute_difference_in_changes_between_members_as_percent_of_their_mean_size": 25.3}, "optB88-vdW against rev-vdW-DF2": {"on_each_member's_sign": {"agree": 5, "disagree": 0}, "on_each_pair's_order": {"agree": 8, "disagree": 0, "too_close_to_tell": 2}, "mean_difference": 0.004, "mean_absolute_difference_as_percent_of_the_mean_size": 0.8, "mean_absolute_difference_in_changes_between_members_as_percent_of_their_mean_size": 16.0}, "RPBE against rev-vdW-DF2": {"on_each_member's_sign": {"agree": 5, "disagree": 0}, "on_each_pair's_order": {"agree": 6, "disagree": 1, "too_close_to_tell": 3}, "mean_difference": 0.864, "mean_absolute_difference_as_percent_of_the_mean_size": 45.6, "mean_absolute_difference_in_changes_between_members_as_percent_of_their_mean_size": 48.0}}}]}